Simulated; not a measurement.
{"formula": "Ba5Si2Te", "space_group": "I4/mcm", "property": "relaxed structure and formation energy", "method": {"name": "r²SCAN", "program": "dft", "known_error": "On alloys and other crystals with few anions or none in our tests, it missed measured formation enthalpies by 0.05 eV per atom and volumes by 1.5% on average. Its competing phases and elements may have used any of our builds. Put on one zero, their energies agreed within 0.13 meV per atom in nine of ten, but about one magnetic run in fifty ended in another state."}, "notes": ["A learned potential took the relaxation's first steps, and DFT finished it. No distortion of lower symmetry was looked for, except any that an order of spins or orbitals brings, so the crystal may be unstable against one.", "The values with spin–orbit coupling rest on a further run, with no atom moved and the spins started along c. All the others leave it out.", "The hull is built from a list of measured and predicted phases of these elements, in the same method. Most of those were relaxed by a learned potential and then loosely by DFT, which in a few left the potential's cell as it was.", "The states at the Fermi level are averaged over about 0.1 eV.", "A label such as Ba1 counts that element's sites, in the structure's order.", "The formation energy is relative to bcc Ba, diamond Si and trigonal Te.", "Our list of phases has no other structure of this formula, so none was compared."], "caution": "Some of these results are doubtful; see the notes after them.", "structure": {"cell": {"a": 8.776, "c": 16.099}, "sites": [["Ba", "4c", 0, 0, 0], ["Ba", "16l", 0.1707, 0.6707, 0.1399], ["Si", "8h", 0.3956, 0.8956, 0], ["Te", "4a", 0, 0, 0.25]], "relaxed_in": "r²SCAN", "before_relaxation": {"source": "a calculated one from the Alexandria database", "space_group": "I4/mcm", "cell": {"a": 8.798, "c": 16.338}, "sites": [["Ba", "4c", 0, 0, 0], ["Ba", "16l", 0.1714, 0.6714, 0.1386], ["Si", "8h", 0.3954, 0.8954, 0], ["Te", "4a", 0, 0, 0.25]]}}, "values": {"formation_energy_eV_per_atom": -0.789, "energy_above_hull_meV_per_atom": 78, "cohesive_energy_eV_per_atom": 3.51, "band_gap_eV": 0.0, "states_at_fermi_level_per_eV_per_atom": 0.64, "unenhanced_sommerfeld_coefficient_mJ_per_K2_per_mol_of_atoms": 1.5, "density_g_per_cm3": 4.66, "volume_Å3_per_atom": 38.75, "magnetic_order": "ferromagnetic", "kind_of_order_is_decided_in_this_method": true, "net_moment_μB_per_formula_unit": 1.27, "formation_energy_with_spin_orbit_eV_per_atom": -0.788, "band_gap_with_spin_orbit_eV": 0.0, "states_at_fermi_level_with_spin_orbit_per_eV_per_atom": 0.62, "dimensions_of_bonding": 3, "is_polar": false, "nearest_neighbours_Å": {"Si–Si": 2.59, "Ba–Si": 3.35, "Ba–Te": 3.71}, "neighbours": {"Ba1": "4 Si at 3.59 Å, 8 Ba at 3.96 Å and 2 Te at 4.02 Å", "Ba2": "3 Si (2 at 3.35 and 1 at 3.59 Å), 2 Te at 3.71 Å and 4 Ba (2 at 3.96, 1 at 4.06 and 1 at 4.24 Å)", "Si": "1 Si at 2.59 Å and 8 Ba (4 at 3.35 and 4 at 3.59 Å)", "Te": "10 Ba (8 at 3.71 and 2 at 4.02 Å)"}, "lowest_mixture_of_other_formulas": [{"formula": "Ba2Si", "space_group": "Pnma", "share_of_atoms": 0.75, "formation_energy_eV_per_atom": -0.448, "structure_is_from": "the Materials Project"}, {"formula": "BaTe", "space_group": "Fm-3m", "share_of_atoms": 0.25, "formation_energy_eV_per_atom": -2.121, "structure_is_from": "the Materials Project"}], "energy_above_that_mixture_meV_per_atom": 78}, "notes_on_the_results": {"notes": ["DFT often gives a metal weak moments that the real one lacks, so this one's may not be real."]}, "run_times": {"relaxation_and_ground_state": ["The learned potential PET-MAD, first guess at the structure, which DFT may not use (16 atoms): 17 s on 4 vCPUs (AMD EPYC).", "r²SCAN single point, 2 runs (16 atoms): 23 s (75 k-points, light settings) and 29 s (16 k-points, spin-polarised) on 4 vCPUs (Intel Xeon).", "r²SCAN single point, 7 runs (16 atoms, 75 k-points, spin-polarised, light settings): 5 to 65 s each on 16 vCPUs, summing to 2.5 min.", "r²SCAN relaxation, 4 runs (16 atoms): from 8 s (75 k-points, 5 steps) to 25 s (147 k-points, 2 steps) on 16 vCPUs, summing to 68 s.", "r²SCAN single point with band energies (16 atoms, 147 k-points, bands at 61 k-points, spin-polarised): 25 s on 16 vCPUs (AMD EPYC).", "r²SCAN single point with density of states (16 atoms, 32 k-points, 256-point k-mesh for the density of states, spin-polarised): 12 s on 16 vCPUs (AMD EPYC).", "r²SCAN+SOC single point with density of states (16 atoms, 32 k-points, 256-point k-mesh for the density of states): 2.0 min on 16 vCPUs (Intel Xeon).", "Together these used 1.8 vCPU-hours."]}}